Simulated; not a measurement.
{"material": "amorphous Al₇₆Mg₂₄ oxide", "nominal_atomic_percent": {"Al": 31.93, "Mg": 10.08, "O": 57.98}, "how_its_cells_were_made": "The learned potential PET-MAD-S 1.6 cooled 6 melts of about 100 atoms (starting temperature 3100 to 3500 K) at 68 to 76 K/ps, with its pressure corrected to DFT's, to 45% of their starting temperature, and then to 300 K in a few ps. VASP, in r²SCAN+rVV10 without spin, then relaxed each glass's atoms and volume at 0 K. Springs kept the hot anions from pairing. So fast a quench leaves more disorder than a real glass has, and the composition may really crystallise or unmix.", "cell": "Number 2 of 6. One cell's values scatter about the glass's.", "atoms_in_the_cell": {"Al": 32, "Mg": 10, "O": 58}, "structure": {"method": "A learned potential's quench, last relaxed in r²SCAN+rVV10 by our DFT code.", "cubic_cell_side_angstrom": 10.401, "positions_angstrom": {"Al": [[6.32, 5.66, 9.15], [8.32, 5.86, 2.06], [8.77, 1.67, 2.99], [6.81, 8.33, 9.68], [4.95, 4.68, 0.7], [2.17, 0.65, 9.34], [9.29, 4.26, 4.67], [7.46, 9.41, 5.65], [1.78, 8.8, 0.89], [6.65, 3.84, 2.75], [4.51, 2.9, 5.21], [10.34, 9.24, 5.78], [2.83, 8.53, 3.77], [2.24, 0.85, 5.07], [9.94, 2.33, 8.87], [1.64, 5.78, 7.9], [1.22, 3.01, 3.3], [6.23, 4.93, 5.93], [2.56, 5.51, 1.62], [1.14, 6.56, 4.83], [0.84, 0.46, 2.24], [7.12, 0.84, 9.44], [4.15, 5.63, 4.11], [5.11, 10.12, 4.21], [5.83, 7.52, 6.73], [4.86, 9.57, 1.38], [5.68, 1.66, 1.66], [9.59, 1.6, 6.03], [2.0, 3.83, 6.07], [8.33, 9.09, 3.11], [2.29, 3.49, 9.54], [0.22, 6.79, 10.38]], "Mg": [[5.64, 7.06, 1.95], [10.2, 3.91, 1.16], [6.76, 1.78, 6.32], [3.94, 7.64, 9.46], [8.36, 6.83, 4.84], [8.98, 7.12, 7.88], [4.81, 10.08, 7.62], [1.89, 8.58, 7.38], [4.95, 2.75, 8.48], [9.8, 9.78, 9.1]], "O": [[10.31, 2.26, 2.28], [5.86, 4.03, 9.64], [2.32, 4.13, 7.89], [9.6, 5.76, 0.94], [5.73, 4.15, 4.25], [5.82, 0.68, 0.25], [8.49, 1.87, 9.7], [0.55, 0.88, 8.65], [7.62, 7.77, 6.46], [1.44, 4.39, 2.31], [3.31, 4.24, 4.84], [6.95, 9.81, 3.92], [1.35, 8.26, 5.37], [6.01, 5.87, 7.46], [5.3, 6.46, 5.23], [6.28, 8.59, 0.93], [6.04, 1.15, 8.05], [7.94, 7.37, 2.86], [7.87, 9.64, 9.26], [0.21, 8.54, 10.38], [0.16, 6.16, 8.74], [2.89, 2.19, 5.97], [2.94, 9.94, 8.2], [5.13, 6.36, 10.3], [9.39, 0.01, 2.57], [5.52, 3.41, 6.64], [4.2, 5.66, 2.3], [9.06, 8.78, 4.73], [1.37, 5.55, 6.2], [5.14, 3.28, 1.78], [2.64, 6.72, 3.9], [7.98, 5.02, 5.64], [4.77, 0.5, 2.55], [8.27, 0.41, 6.35], [10.22, 8.69, 7.44], [5.35, 1.37, 4.98], [0.61, 3.45, 4.89], [7.68, 6.81, 9.36], [4.52, 8.51, 3.02], [6.68, 5.32, 1.68], [2.74, 7.07, 8.12], [3.24, 2.05, 9.36], [0.55, 0.49, 5.6], [10.01, 5.97, 4.3], [1.56, 9.17, 2.65], [5.63, 9.24, 5.97], [3.51, 8.94, 0.44], [1.93, 1.41, 3.41], [3.15, 4.56, 0.21], [9.66, 2.82, 7.22], [8.74, 2.35, 4.65], [7.23, 2.13, 2.37], [8.51, 4.33, 3.0], [5.5, 8.35, 8.41], [1.8, 6.89, 0.86], [0.59, 3.34, 9.91], [3.32, 9.9, 4.83], [1.56, 0.28, 0.62]]}}, "density": {"method": "The volume that VASP's r²SCAN+rVV10 gave after the learned potential's quench.", "known_error": "It was 4% from the measured density (root mean square) in 45 oxide glasses and dense films.", "g_per_cm3": 3.0}, "thermal_conductivity": {"method": "Calculated by the harmonic theory of Allen and Feldman, in r²SCAN+rVV10 without spin, by our plane-wave PAW DFT code. That relaxed the cell's atoms again at its volume, to 0.003 eV/Å, and found its force constants by perturbation theory, at 500 eV and Γ. They were interpolated to 4×4×4 wavevectors, with the long-ranged forces of the Born charges. A mode's diffusivity sums its couplings to the others by the heat flux, and we gave that sum's delta function a Gaussian's standard deviation of 1.5 meV, which is four spacings of the lower half of the modes. The modes have Bose–Einstein statistics, and the structure is frozen at every temperature. Anharmonicity, the long free paths of sound waves, any electrons' heat and a film's interfaces are left out.", "known_error": "It usually reads low, and it failed its check on films. For about 55 bulk oxide glasses at room temperature, it gave a median 0.8 of the measured value, and 0.65 to 1.1 for eight in ten. About a quarter of those were measured as diffusivities, which we multiplied by our own heat capacities. For 19 oxide and nitride films the median was 0.8 too, but that range was 0.5 to 1.6, and it predicted the changes between one laboratory's films no better than assuming none. In–Zn and In–Ga–Zn oxides read 0.45 to 0.75, and no oxide of Hf or Zr could be checked. Other temperatures are nearly unchecked, and the cold values can be much lower still, as Si₃N₄'s was at 100 K.", "at_300_k_w_per_m_k": 1.45, "along_x_y_and_z_at_300_k_w_per_m_k": [1.39, 1.73, 1.25], "by_temperature_w_per_m_k": {"100 K": 0.558, "150 K": 0.888, "200 K": 1.14, "250 K": 1.32, "300 K": 1.45, "400 K": 1.62, "500 K": 1.72, "600 K": 1.78}}, "dielectric_response": {"method": "Perturbation theory in r²SCAN+rVV10 by our DFT code, on a shifted 2×2×2 mesh, with the ions' part from the harmonic modes at Γ. One soft mode can dominate that part in a cell.", "known_error": "These weren't themselves checked against measurements. In 356 oxide cells both constants were a median 2% above those of a method in VASP, whose static constant erred by about 25% against measured oxides. That one was 1.6 to 1.8 times too high for five of nine films with much La or Zr, and only 0.4 to 0.6 of the four highest measured constants, those of Nb₂O₅, SrTa₂O₆, LaLuO₃ and a bismuth borate.", "electronic_dielectric_constant": 2.75, "static_dielectric_constant": 8.43, "mean_born_charges_e": {"Al": 2.67, "Mg": 2.0, "O": -1.82}}, "run_times": ["r²SCAN+rVV10 relaxation, perturbation theory with a field and Allen–Feldman sums in our DFT code (100 atoms): 343 s on 16 vCPUs (AMD EPYC)."]}